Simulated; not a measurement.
{"formula": "GdYS2F2", "space_group": "P4mm", "property": "effective masses", "method": {"name": "r²SCAN without spin–orbit coupling or phonons, as the bare bands' conductivity masses, averaged over each edge's carriers at 300 K", "program": "The DFT code and BoltzTraP2 26.3.1", "known_error": "We have no test on magnets, whose masses depend strongly on the functional."}, "notes": ["A carrier's mass is the harmonic mean over directions.", "The distance to the next band is the least at one k-point, among the states within 0.1 eV of the edge.", "Spin–orbit coupling on its heavy atoms can change the masses markedly.", "The moments are held in their order, which a real crystal may have lost at 300 K. Another order, even of nearly the same energy, can halve or double a heavy mass.", "The remaining notes are on the crystal's structure and ground state.", "The gap in r²SCAN is typically 20 to 30% too narrow, by our tests.", "r²SCAN can choose the wrong magnetic order, or give one to a crystal that really has none."], "structure": {"cell": {"a": 3.806, "c": 6.841}, "sites": [["Gd", "1a", 0, 0, 0], ["Y", "1b", 0.5, 0.5, 0.4557], ["S", "1a", 0, 0, 0.5811], ["S", "1b", 0.5, 0.5, 0.8731], ["F", "2c", 0.5, 0, 0.2311]], "relaxed_in": "r²SCAN", "starting_structure": "a calculated one from the Open Quantum Materials Database"}, "values": {"electron_mass_mₑ": 0.44, "electron_masses_by_direction_mₑ": {"in the ab plane": 0.34, "along c": 1.0}, "electron_density_of_states_mass_mₑ": 0.48, "effective_density_of_conduction_states_at_300_K_per_cm3": 8.5e+18, "distance_to_the_next_conduction_band_of_its_spin_eV": 0.98, "hole_mass_mₑ": 0.73, "hole_masses_by_direction_mₑ": {"in the ab plane": 0.5, "along c": 7.0}, "hole_density_of_states_mass_mₑ": 1.9, "effective_density_of_valence_states_at_300_K_per_cm3": 6.7e+19, "distance_to_the_next_valence_band_of_its_spin_eV": 0.0}, "ground_state": {"method": "r²SCAN", "program": "dft", "energy_above_hull_meV_per_atom": 2, "magnetic_order": "antiferromagnetic"}, "notes_on_the_results": {"notes": ["Two bands of one spin meet at the valence top, to within 5 meV.", "The magnetic cell is twice as large as the crystal's primitive cell. That folds the bands, so the next band can be the same one, brought from another wavevector."]}, "run_times": {"this_property": ["r²SCAN single point with band energies, 7 runs (12 atoms, 250 k-points, spin-polarised): from 25 s to 57 s (both of those: bands at 320 k-points) on 16 vCPUs, summing to 4.8 min.", "BoltzTraP2, band interpolation and Boltzmann transport (12 atoms, 10 bands, 735 irreducible k-points): 32 s on 4 vCPUs (AMD EPYC).", "Together these used 79 vCPU-minutes."]}}